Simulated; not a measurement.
{"series": "Selective deposition: each precursor on amorphous HfO₂ with 6.7 F per nm²", "what_changes": "the precursor", "about": "These values are gathered from the members' own records, and the series may have further members that aren't given here. A pair of members is compared in the methods that have both. The methods disagree on it if two put it in opposite orders, each by more than any stated margin, and it's otherwise too close to tell if one is within that margin. Signs are counted likewise. A percentage is null where the mean size is within the margin. Agreement between methods doesn't show that they're right.", "quantities": [{"quantity": "the whole molecule's adsorption energy, in eV"}, {"quantity": "the energy of the fastest reaction's top, from the reactants, in eV", "methods_and_checks": ["Plane-wave PAW DFT on slabs in the DFT code. Learned potentials proposed the structures, r²SCAN+rVV10 converged them, and any other method is a single point on those. Energies have no zero-point terms. The fastest of the searched reactions is taken for each member, by transition-state theory at 250 °C and 10 Pa, so its sort can change along the series. No rate can exceed the gas's collisions with a site. A star marks what is bound to the surface, and an amorphous face is one small patch, whose sites may not be typical. A product can fall back until its by-product leaves, or until a further step uses it up, which is assumed to take a second. An H atom that splits off an arriving molecule on a metal is assumed not to return. This method's transition states missed our check against measurements: r²SCAN+rVV10 put 18 of 19, mostly of small molecules on silicon and metals, lower against the gas than experiments do, and was off by 0.38 eV on average (76% of their mean size, or 3.7 decades in a rate at 250 °C), and rev-vdW-DF2 by 0.30 eV (59%). A second check judged r²SCAN+rVV10's mean errors by pass marks that we fixed beforehand. Its measurements are mostly of small molecules, and its desorptions mostly of weakly bound ones, near 200 K. The 55 free-energy barriers to desorption from metals were 22% off, mostly too high, which passes, but is no better than guessing one value for all (rev-vdW-DF2 was 30% off, mostly too low, and misses). Without Au and Ag r²SCAN+rVV10's error is 32%, which would miss. The 31 on bare oxides and graphite were 18% off, which passes (rev-vdW-DF2 was 29% off, and misses). The 20 prefactors of desorption were 1.5 decades off, mostly too high, which only just passes, but is no better than guessing one value for all. The 16 free-energy barriers to a first reaction on metals were 26% off, mostly too low, which misses (rev-vdW-DF2 was 26% off, mostly too low, and misses). The 14 free-energy barriers to a layer's decomposition on metals were 51% off, mostly too high, which misses, and is no better than guessing one value for all (rev-vdW-DF2 was 50% off, and misses). The worst was four times too high, in a perfect layer that left its fragments no free site, and 3 more layers gave no value. The 10 chances that a precursor reacts at a collision were 4.2 decades off, too high in 8, which misses, and is no better than guessing one value for all (rev-vdW-DF2 was 4.0 decades off, too high in 8, and misses). About half of those references are our estimates from the dose that saturates a face, whereas the calculation is for its best site. The 12 chances that H₂ or CH₄ reacts at a collision with a metal were 1.6 decades off, too high in 12, which passes (rev-vdW-DF2 was 1.0 decades off, too high in 10, and passes). The 43 full layers' densities were 27% off, which misses. On metals the outcome was right for 42 of 43 molecules that react on heating, and 18 of 27 that leave whole, which misses. Another 5 of its slowest cases hadn't ended. No rate was checked for a precursor of Mo, Ru or Hf, on a native oxide, or for any precursor on a layer. These are calculated steps on ideal slabs, and no forecast of whether or where a film grows, even where the methods agree. A rule that we built on such steps called 22 of 50 published cases of selective deposition rightly (44%), where always saying “no selectivity” gets 25."], "members": [{"member": "Hf(MeCp)₂Me(OMe) [methoxo(methyl)bis(methylcyclopentadienyl)hafnium]", "note": "F* + Hf(MeCp)₂Me(OMe) → OMe* + Hf(MeCp)₂MeF. Its saddle is very loose, or another motion's. In r²SCAN+rVV10 its products lie 0.87 eV above that top, which can matter more to its rate.", "r²SCAN+rVV10": -1.09, "rev-vdW-DF2": -0.8, "optB88-vdW": -1.17, "HSE06-D3(BJ)": -1.19, "ωB97M-V": -1.22}, {"member": "Hf(NEtMe)₄ [tetrakis(ethylmethylamido)hafnium]", "note": "F* + Hf(NEtMe)₄ → NEtMe* + HfF(NEtMe)₃. One of its bonds parts where no saddle was located, so its saddle is that of another stage. In r²SCAN+rVV10 its products lie 1.96 eV above that top, which can matter more to its rate. The bound molecule comes within 3.0 Å of its periodic image, so its energy includes that contact.", "r²SCAN+rVV10": -2.3, "rev-vdW-DF2": -1.63, "optB88-vdW": -2.14, "HSE06-D3(BJ)": -2.18, "ωB97M-V": -2.44}, {"member": "Hf(NMe₂)₄ [tetrakis(dimethylamido)hafnium]", "note": "Hf(NMe₂)₄ → Hf(NMe₂)₃* + NMe₂*. Another proposed path, which might be lower, came to nothing in DFT. Its saddle is very loose, or another motion's. Another reaction is quicker, but mostly turns back (F* + Hf(NMe₂)₄ → NMe₂* + HfF(NMe₂)₃).", "r²SCAN+rVV10": -1.54, "rev-vdW-DF2": -1.13, "optB88-vdW": -1.5, "HSE06-D3(BJ)": -1.61, "ωB97M-V": -1.54}, {"member": "HfCl₄ [hafnium tetrachloride]", "note": "HfCl₄ → HfCl₃* + Cl*. Its top has no imaginary vibration among the atoms that were moved, so it's very flat, or needs more of the face to move. Its saddle is very loose, or another motion's. The face has rearranged under the bound molecule, in that 1 of its Hf–F bonds parted. The binding includes that, and no barrier to it was searched for.", "r²SCAN+rVV10": -1.43, "rev-vdW-DF2": -0.91, "optB88-vdW": -1.16, "HSE06-D3(BJ)": -1.5, "ωB97M-V": -1.51}, {"member": "HfCp(NMe₂)₃ [(cyclopentadienyl)tris(dimethylamido)hafnium]", "note": "HfCp(NMe₂)₃ → Hf(C₅H₅)(NMe₂)₂* + NMe₂*. A path with no barrier was found. Its path starts from a shallow minimum 0.99 eV above the bound molecule in r²SCAN+rVV10, so a molecule that has settled needs at least that much."}, {"member": "Mo(CO)₆ [hexacarbonylmolybdenum]", "note": "Mo(CO)₆ → Mo(CO)₅* + CO. The face has rearranged under the bound molecule, in that 1 of its Hf–F bonds parted. The binding includes that, and no barrier to it was searched for. D3's coefficients for Mo switch near these structures, by a step of about 0.08 eV for each such atom, so HSE06-D3(BJ)'s values are less sure.", "r²SCAN+rVV10": 0.41, "rev-vdW-DF2": 0.74, "optB88-vdW": 0.41, "HSE06-D3(BJ)": 0.47, "ωB97M-V": 0.53}, {"member": "MoOCl₄ [tetrachlorooxomolybdenum]", "note": "MoOCl₄ → MoOCl₃* + Cl*, with one of the face's O pulled off it and onto the Mo in the product's settled form. Its top has no imaginary vibration among the atoms that were moved, so it's very flat, or needs more of the face to move.", "r²SCAN+rVV10": -0.72, "rev-vdW-DF2": -0.34, "optB88-vdW": -0.62, "HSE06-D3(BJ)": -0.8}, {"member": "MoO₂Cl₂ [dichlorodioxomolybdenum]", "note": "MoO₂Cl₂ → MoO₂Cl* + Cl*, with one of the face's O pulled off it and onto the Mo in the product's settled form. The face has rearranged under the bound molecule, in that 2 of its Hf–F and 1 of its Hf–O bonds parted. The binding includes that, and no barrier to it was searched for. D3's coefficients for Mo switch near these structures, by a step of about 0.11 eV for each such atom, so HSE06-D3(BJ)'s values are less sure.", "rev-vdW-DF2": -0.54, "optB88-vdW": -0.77, "HSE06-D3(BJ)": -1.06, "ωB97M-V": -0.95}, {"member": "Ru(dmbd)(CO)₃ [tricarbonyl(2,3-dimethylbutadiene)ruthenium]", "note": "Ru(dmbd)(CO)₃ → Ru(dmbd)(CO)₂* + CO. In r²SCAN+rVV10 its products lie 0.29 eV above that top, which can matter more to its rate.", "r²SCAN+rVV10": 0.09, "rev-vdW-DF2": 0.41, "optB88-vdW": 0.02, "HSE06-D3(BJ)": 0.12, "ωB97M-V": 0.04}, {"member": "Ru(tmm)(CO)₃ [tricarbonyl(trimethylenemethane)ruthenium]", "note": "Ru(tmm)(CO)₃ → Ru(tmm)(CO)₂* + CO.", "r²SCAN+rVV10": 0.63, "rev-vdW-DF2": 0.9, "optB88-vdW": 0.57, "HSE06-D3(BJ)": 0.78, "ωB97M-V": 0.75}, {"member": "RuO₄ [ruthenium tetroxide]", "note": "F* + RuO₄ → RuO₄F*, bound by one of its O in the place of that F.", "r²SCAN+rVV10": 0.59, "rev-vdW-DF2": 0.84, "optB88-vdW": 0.71, "HSE06-D3(BJ)": 0.78}]}, {"quantity": "the fastest reaction's barrier from the bound molecule, in eV"}, {"quantity": "the fastest reaction's effective free-energy barrier G at 250 °C and 10 Pa, in eV, such that its rate for a site is (kT/h) exp(−G/kT)"}]}